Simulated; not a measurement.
{"formula": "PtAgZn2", "space_group": "Fm-3m", "property": "relaxed structure and formation energy", "method": {"name": "r²SCAN", "program": "our DFT code", "known_error": "On alloys and other crystals with few anions or none in our tests, it missed measured formation enthalpies by 0.05 eV per atom and volumes by 1.5% on average. Its competing phases and elements may have used any of our builds. Put on one zero, their energies agreed within 0.13 meV per atom in nine of ten, but about one magnetic run in fifty ended in another state."}, "notes": ["A learned potential took the relaxation's first steps, and DFT finished it. No distortion of lower symmetry was looked for, except any that an order of spins or orbitals brings, so the crystal may be unstable against one.", "The values with spin–orbit coupling rest on a further run, with no atom moved. All the others leave it out. In our tests on six compounds, our DFT code and VASP differed by 0.01 eV per atom on average in the coupling's effect on the formation energy.", "The hull is built from a list of measured and predicted phases of these elements, in the same method. Most of those were relaxed by a learned potential and then loosely by DFT, which in a few left the potential's cell as it was.", "In our tests the cohesive energies of 22 transition metals missed by 0.4 eV per atom on average, and a compound carries its elements' errors in proportion.", "The states at the Fermi level are averaged over about 0.1 eV.", "The formation energy is relative to fcc Pt, fcc Ag and hcp Zn.", "Our list of phases has no other structure of this formula, so none was compared."], "values": {"formation_energy_eV_per_atom": -0.346, "energy_above_hull_meV_per_atom": 38, "cohesive_energy_eV_per_atom": 3.22, "band_gap_eV": 0.0, "states_at_fermi_level_per_eV_per_atom": 0.28, "unenhanced_sommerfeld_coefficient_mJ_per_K2_per_mol_of_atoms": 0.67, "density_g_per_cm3": 12.21, "volume_Å3_per_atom": 14.74, "magnetic_order": "none", "formation_energy_with_spin_orbit_eV_per_atom": -0.327, "band_gap_with_spin_orbit_eV": 0.0, "states_at_fermi_level_with_spin_orbit_per_eV_per_atom": 0.29, "dimensions_of_bonding": 3, "is_polar": false, "nearest_neighbours_Å": {"Ag–Zn": 2.68, "Pt–Zn": 2.68}, "neighbours": {"Pt": "8 Zn at 2.68 Å and 6 Ag at 3.09 Å", "Ag": "8 Zn at 2.68 Å and 6 Pt at 3.09 Å", "Zn": "4 Pt at 2.68 Å, 4 Ag at 2.68 Å and 6 Zn at 3.09 Å"}, "lowest_mixture_of_other_formulas": [{"formula": "PtZn2", "space_group": "Cmcm", "share_of_atoms": 0.75, "formation_energy_eV_per_atom": -0.512, "structure_is_from": "Alexandria"}, {"formula": "Ag", "share_of_atoms": 0.25}], "energy_above_that_mixture_meV_per_atom": 38}, "structure": {"cell": {"a": 6.179}, "sites": [["Pt", "4a", 0, 0, 0], ["Ag", "4b", 0.5, 0.5, 0.5], ["Zn", "8c", 0.25, 0.25, 0.25]], "relaxed_in": "r²SCAN", "before_relaxation": {"source": "a calculated one from the Alexandria database", "space_group": "Fm-3m", "cell": {"a": 6.25}, "sites": [["Pt", "4a", 0, 0, 0], ["Ag", "4b", 0.5, 0.5, 0.5], ["Zn", "8c", 0.25, 0.25, 0.25]]}}, "notes_on_the_results": {"notes": ["The relaxed crystal is itself among the listed phases, one built by analogy.", "No lower state came from starting with parallel spins."]}, "run_times": {"relaxation_and_ground_state": ["The learned potential PET-MAD, first guess at the structure, which DFT may not use (4 atoms): 13 s on 4 vCPUs (Intel Xeon).", "Our DFT code, r²SCAN single point, 4 runs (4 atoms): from 4 s to 7 s (both of those: 8×8×8 k-mesh, spin-polarised, light settings) on 4 vCPUs, summing to 23 s.", "Our DFT code, r²SCAN relaxation, 2 runs (4 atoms, 4 steps): 7 s (9×9×9 k-mesh) and 16 s (15×15×15 k-mesh) on 4 vCPUs (AMD EPYC).", "Our DFT code, r²SCAN single point with band energies (4 atoms, 9×9×9 k-mesh, bands at 132 k-points): 7 s on 4 vCPUs (AMD EPYC).", "Our DFT code, r²SCAN single point with density of states (4 atoms, 13×13×13 k-mesh): 9 s on 4 vCPUs (AMD EPYC).", "Our DFT code, r²SCAN+SOC single point with density of states (4 atoms, 13×13×13 k-mesh): 11 s on 16 vCPUs (AMD EPYC).", "Together these used 7.9 vCPU-minutes."]}}